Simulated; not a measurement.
{"formula": "Sr2NBr", "space_group": "P6_3/mmc", "property": "relaxed structure and formation energy", "method": {"name": "r²SCAN+rVV10", "program": "dft"}, "notes": ["A learned potential took the relaxation's first steps, and DFT finished it. No distortion of lower symmetry was looked for, except any that an order of spins or orbitals brings, so the crystal may be unstable against one.", "The hull is built from a list of measured and predicted phases of these elements, in the same method. Most of those were relaxed by a learned potential and then loosely by DFT, which in a few left the potential's cell as it was.", "The formation energy is relative to fcc Sr (ferromagnetic in r²SCAN+rVV10, unlike the real metal; the moments lower that metal by about 8 meV per Sr atom), N₂ molecules and solid Br₂.", "The gap in r²SCAN+rVV10 is typically 20 to 30% too narrow, by our tests."], "values": {"formation_energy_eV_per_atom": -1.562, "energy_above_hull_meV_per_atom": 0, "cohesive_energy_eV_per_atom": 4.1, "band_gap_eV": 2.34, "gap_is_direct": true, "least_direct_gap_eV": 2.34, "density_g_per_cm3": 4.62, "volume_Å3_per_atom": 24.17, "magnetic_order": "none", "dimensions_of_bonding": 3, "is_polar": false, "nearest_neighbours_Å": {"Sr–N": 2.62, "Sr–Br": 3.24}, "neighbours": {"Sr": "3 N at 2.62 Å and 3 Br at 3.24 Å [SrN₃Br₃ octahedron, angles 74 to 96°]", "N": "6 Sr at 2.62 Å", "Br": "6 Sr at 3.24 Å"}, "shortest_distances_of_other_pairs_Å": {"Sr–Sr": 3.49}, "lowest_mixture_of_other_formulas": [{"formula": "Sr4N2Br", "space_group": "R-3m", "share_of_atoms": 0.656, "formation_energy_eV_per_atom": -1.2, "structure_is_from": "Alexandria"}, {"formula": "SrBr2", "space_group": "P4/n", "share_of_atoms": 0.188, "formation_energy_eV_per_atom": -2.424, "structure_is_from": "the Materials Project"}, {"formula": "Sr2N2Br", "space_group": "C2/c", "share_of_atoms": 0.156, "formation_energy_eV_per_atom": -1.313, "structure_is_from": "Alexandria"}], "energy_above_that_mixture_meV_per_atom": -115}, "measured": ["Measured on Sr2BrN (R-3m): volume 24.37 Å³/atom (diffraction)."], "structure": {"cell": {"a": 3.908, "c": 14.614}, "sites": [["Sr", "4f", "1/3", "2/3", 0.591], ["N", "2a", 0, 0, 0], ["Br", "2c", "1/3", "2/3", 0.25]], "relaxed_in": "r²SCAN+rVV10", "before_relaxation": {"source": "a calculated one from the Alexandria database", "space_group": "P6_3/mmc", "cell": {"a": 3.954, "c": 14.844}, "sites": [["Sr", "4f", "1/3", "2/3", 0.5902], ["N", "2a", 0, 0, 0], ["Br", "2c", "1/3", "2/3", 0.25]]}}, "notes_on_the_results": {"notes": ["Through its 3 N and 3 Br, Sr shares a face with 1 Sr, edges with 9 Sr, and corners with 9 Sr (Sr–N/Br–Sr 139 to 180°).", "Another structure of this formula, a measured one (COD 1528372) in space group R-3m, lies 3 meV per atom below the crystal, which counts as a tie, and has nearly the same volume.", "No moments survive from a start with parallel spins.", "The band gap is direct, at M."], "on_the_method": {"known_error": "On compounds with a large volume per atom in our tests, it missed measured formation enthalpies by 0.06 eV per atom and volumes by 1.7% on average. Its competing phases and elements may have used any of our builds. Put on one zero, their energies agreed within 0.13 meV per atom in nine of ten, but about one magnetic run in fifty ended in another state."}}, "run_times": {"relaxation_and_ground_state": ["The learned potential PET-MAD, first guess at the structure, which DFT may not use (8 atoms): 8 s on 4 vCPUs (AMD EPYC).", "r²SCAN+rVV10 single point, 2 runs (8 atoms): 12 s (300 k-points) and 15 s (72 k-points, spin-polarised) on 4 vCPUs (Intel Xeon).", "r²SCAN+rVV10 relaxation (8 atoms, 72 k-points, 5 steps): 17 s on 4 vCPUs (Intel Xeon).", "r²SCAN+rVV10 single point with band energies, 2 runs (8 atoms, 72 k-points): 12 s (bands at 17 k-points) and 18 s (bands at 56 k-points) on 4 vCPUs (Intel Xeon).", "Together these used 5.5 vCPU-minutes."]}}